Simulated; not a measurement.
{"formula": "PbBiVO5", "space_group": "P-1", "property": "band gap under pressure", "method": {"name": "r²SCAN, from cells of slightly less and more volume with the shape and atoms relaxed, at 0 K", "program": "dft", "known_error": "In our tests of r²SCAN on nine mostly stiff crystals without moments, the gap's dE/d ln V was on average 1.0 eV from the measured one and its dE/dP 7 meV per GPa, though a soft crystal's error per GPa can be many times that."}, "notes": ["The slopes leave out spin–orbit coupling, which can change them.", "The remaining notes are on the crystal's structure and ground state.", "With spin–orbit coupling a gap in r²SCAN is usually too narrow, so it needn't be nearer the real one than the gap without."], "caution": "Some of these results are doubtful; see the notes after them.", "values": {"gap_slope_with_pressure_meV_per_GPa": null, "gap_slope_with_log_volume_eV": null, "least_direct_gap_slope_with_log_volume_eV": null, "hydrostatic_bulk_modulus_GPa": null}, "structure": {"cell": {"a": 5.877, "b": 7.129, "c": 7.181, "alpha": 105.46, "beta": 111.28, "gamma": 99.47}, "sites": [["Pb", "2i", 0.1669, 0.1127, 0.3206], ["Bi", "2i", 0.4087, 0.7442, 0.9654], ["V", "2i", 0.1766, 0.6543, 0.3661], ["O", "2i", 0.0423, 0.4007, 0.2025], ["O", "2i", 0.0551, 0.2327, 0.6383], ["O", "2i", 0.2588, -0.0057, 0.9587], ["O", "2i", 0.3652, 0.6764, 0.622], ["O", "2i", 0.3717, 0.792, 0.2889]], "relaxed_in": "r²SCAN", "starting_structure": "a calculated one from the Materials Project"}, "ground_state": {"method": "r²SCAN", "program": "dft", "energy_above_hull_meV_per_atom": 0, "band_gap_eV": 3.12, "band_gap_with_spin_orbit_eV": 2.99, "magnetic_order": "none"}, "notes_on_the_results": {"notes": ["Under pressure the structure rearranges, with atoms moving by up to 0.17 Å, so the numbers that follow may be far off, and don't count as results. With 2% less and more volume (steps of 0.02 in ln V), and the shape and atoms relaxed, the pressure changes by +0.26 and −0.41 GPa, which is a bulk modulus of 16.8 GPa. Each 1% of volume changes a by 0.90%, b by 0.05% and c by −0.03%, and the angles too. The r²SCAN gap changes by +40 meV when squeezed and by −30 meV when stretched. Those make no single slope. The squeezed side alone gives a dE/d ln V of −2.01 eV and the stretched side −1.52, and neither counts as a result. The least direct gap changes by +69 meV when squeezed and by −22 meV when stretched. Those make no single slope. The squeezed side alone gives a dE/d ln V of −3.46 eV and the stretched side −1.08, and neither counts as a result.", "The remaining notes are on the crystal's structure and ground state.", "Without spin–orbit coupling, a wide gap in r²SCAN of an oxide of Bi is typically within about 10% of the measured edge of absorption."]}, "run_times": {"this_property": ["r²SCAN relaxation in a fixed cell, 11 runs (16 atoms, 180 k-points): from 37 s (4 steps) to 80 s (8 steps) on 16 vCPUs (AMD EPYC), summing to 9.5 min.", "r²SCAN single point with band energies, 3 runs (16 atoms, 36 k-points): from 9 s to 10 s (both of those: bands at 70 k-points) on 16 vCPUs (AMD EPYC), summing to 29 s.", "Together these used 2.7 vCPU-hours."]}}